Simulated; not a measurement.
{"series": "recombinative desorption, as the face changes (reaction: C₂H₅* + H* → C₂H₆(g); crystal: GaAs; cover of the other sites: none)", "what_changes": "the face", "about": "These values are gathered from the members' own records, and the series may have further members that aren't given here. A pair of members is compared in the methods that have both. The methods disagree on it if two put it in opposite orders, each by more than any stated margin, and it's otherwise too close to tell if one is within that margin. Signs are counted likewise. A percentage is null where the mean size is within the margin. Agreement between methods doesn't show that they're right.", "quantities": [{"quantity": "the barrier from the lowest earlier minimum on the surface to the saddle, in eV", "methods_and_checks": ["Plane-wave PAW DFT on slabs in the DFT code, with no zero-point terms. A learned potential proposed the structures, r²SCAN+rVV10 converged them, and any other method is a single point on those. This sort of step missed our check against measurements. Against 6 measured barriers to the desorption of H₂ from Si, Ge and diamond, and of HCl and HBr from Ge, with zero-point terms added and the lowest of our mechanisms for each, r²SCAN+rVV10 was off by 0.33 eV on average (15% of their mean size), and too high in 4. On the same structures the error was 0.34 eV (15%) in HSE06-D3(BJ), 0.43 eV (19%) in rev-vdW-DF2, 0.49 eV (21%) in RPBE. Of 8 differences over 0.3 eV between those cases, r²SCAN+rVV10 had the right sign in 8, and was off by 0.63 eV (39%) on average. Most of the references rest on desorption peaks with an assumed prefactor, and are uncertain by about 15%. The largest misses, on diamond, are each for one mechanism. RPBE has no dispersion term, so can put a state that dispersion binds, as it does a large adsorbed molecule, far too high. The methods' agreement is therefore also counted without it."], "members": [{"member": "(001)-c(4×4)α, at the two atoms of one dimer (Ga–C₂H₅ and As–H)", "note": "Its own record lists a doubt.", "r²SCAN+rVV10": 1.42, "HSE06-D3(BJ)": 1.51, "rev-vdW-DF2": 1.33, "RPBE": 1.39}, {"member": "(110), at two bonded surface atoms (Ga–C₂H₅ and As–H)", "note": "Its own record lists a doubt.", "r²SCAN+rVV10": 1.47, "HSE06-D3(BJ)": 1.55, "rev-vdW-DF2": 1.39, "RPBE": 1.44, "ωB97M-V": 1.74}, {"member": "(111)A-2×2, at two bonded surface atoms (Ga–C₂H₅ and As–H)", "note": "Its own record lists a doubt.", "r²SCAN+rVV10": 1.42, "HSE06-D3(BJ)": 1.48, "rev-vdW-DF2": 1.29, "RPBE": 1.4, "ωB97M-V": 1.69}], "agreement": {"margin": 0.03, "all methods but RPBE": {"on_each_member's_sign": {"agree": 3, "disagree": 0}, "on_each_pair's_order": {"agree": 2, "disagree": 0, "too_close_to_tell": 1}}, "all methods": {"on_each_member's_sign": {"agree": 3, "disagree": 0}, "on_each_pair's_order": {"agree": 2, "disagree": 0, "too_close_to_tell": 1}}, "HSE06-D3(BJ) against r²SCAN+rVV10": {"on_each_member's_sign": {"agree": 3, "disagree": 0}, "on_each_pair's_order": {"agree": 2, "disagree": 0, "too_close_to_tell": 1}, "mean_difference": 0.0767, "mean_absolute_difference_as_percent_of_the_mean_size": 5.3, "mean_absolute_difference_in_changes_between_members_as_percent_of_their_mean_size": 60.0}, "rev-vdW-DF2 against r²SCAN+rVV10": {"on_each_member's_sign": {"agree": 3, "disagree": 0}, "on_each_pair's_order": {"agree": 2, "disagree": 0, "too_close_to_tell": 1}, "mean_difference": -0.1, "mean_absolute_difference_as_percent_of_the_mean_size": 7.0, "mean_absolute_difference_in_changes_between_members_as_percent_of_their_mean_size": 100.0}, "ωB97M-V against r²SCAN+rVV10": {"on_each_member's_sign": {"agree": 2, "disagree": 0}, "on_each_pair's_order": {"agree": 1, "disagree": 0}, "mean_difference": 0.27, "mean_absolute_difference_as_percent_of_the_mean_size": 18.7, "mean_absolute_difference_in_changes_between_members_as_percent_of_their_mean_size": 0.0}, "RPBE against r²SCAN+rVV10": {"on_each_member's_sign": {"agree": 3, "disagree": 0}, "on_each_pair's_order": {"agree": 2, "disagree": 0, "too_close_to_tell": 1}, "mean_difference": -0.0267, "mean_absolute_difference_as_percent_of_the_mean_size": 1.9, "mean_absolute_difference_in_changes_between_members_as_percent_of_their_mean_size": 20.0}}}, {"quantity": "the largest rise on the whole way from the reactants to the products, any desorption included, in eV", "methods_and_checks": ["Plane-wave PAW DFT on slabs in the DFT code, with no zero-point terms. A learned potential proposed the structures, r²SCAN+rVV10 converged them, and any other method is a single point on those. This sort of step missed our check against measurements. Against 6 measured barriers to the desorption of H₂ from Si, Ge and diamond, and of HCl and HBr from Ge, with zero-point terms added and the lowest of our mechanisms for each, r²SCAN+rVV10 was off by 0.33 eV on average (15% of their mean size), and too high in 4. On the same structures the error was 0.34 eV (15%) in HSE06-D3(BJ), 0.43 eV (19%) in rev-vdW-DF2, 0.49 eV (21%) in RPBE. Of 8 differences over 0.3 eV between those cases, r²SCAN+rVV10 had the right sign in 8, and was off by 0.63 eV (39%) on average. Most of the references rest on desorption peaks with an assumed prefactor, and are uncertain by about 15%. The largest misses, on diamond, are each for one mechanism. RPBE has no dispersion term, so can put a state that dispersion binds, as it does a large adsorbed molecule, far too high. The methods' agreement is therefore also counted without it."], "members": [{"member": "(001)-c(4×4)α, at the two atoms of one dimer (Ga–C₂H₅ and As–H)", "note": "Its own record lists a doubt.", "r²SCAN+rVV10": 1.42, "HSE06-D3(BJ)": 1.51, "rev-vdW-DF2": 1.33, "RPBE": 1.39}, {"member": "(110), at two bonded surface atoms (Ga–C₂H₅ and As–H)", "note": "Its own record lists a doubt.", "r²SCAN+rVV10": 1.47, "HSE06-D3(BJ)": 1.55, "rev-vdW-DF2": 1.39, "RPBE": 1.44, "ωB97M-V": 1.74}, {"member": "(111)A-2×2, at two bonded surface atoms (Ga–C₂H₅ and As–H)", "note": "Its own record lists a doubt.", "r²SCAN+rVV10": 1.42, "HSE06-D3(BJ)": 1.48, "rev-vdW-DF2": 1.29, "RPBE": 1.4, "ωB97M-V": 1.69}], "agreement": {"margin": 0.03, "all methods but RPBE": {"on_each_member's_sign": {"agree": 3, "disagree": 0}, "on_each_pair's_order": {"agree": 2, "disagree": 0, "too_close_to_tell": 1}}, "all methods": {"on_each_member's_sign": {"agree": 3, "disagree": 0}, "on_each_pair's_order": {"agree": 2, "disagree": 0, "too_close_to_tell": 1}}, "HSE06-D3(BJ) against r²SCAN+rVV10": {"on_each_member's_sign": {"agree": 3, "disagree": 0}, "on_each_pair's_order": {"agree": 2, "disagree": 0, "too_close_to_tell": 1}, "mean_difference": 0.0767, "mean_absolute_difference_as_percent_of_the_mean_size": 5.3, "mean_absolute_difference_in_changes_between_members_as_percent_of_their_mean_size": 60.0}, "rev-vdW-DF2 against r²SCAN+rVV10": {"on_each_member's_sign": {"agree": 3, "disagree": 0}, "on_each_pair's_order": {"agree": 2, "disagree": 0, "too_close_to_tell": 1}, "mean_difference": -0.1, "mean_absolute_difference_as_percent_of_the_mean_size": 7.0, "mean_absolute_difference_in_changes_between_members_as_percent_of_their_mean_size": 100.0}, "ωB97M-V against r²SCAN+rVV10": {"on_each_member's_sign": {"agree": 2, "disagree": 0}, "on_each_pair's_order": {"agree": 1, "disagree": 0}, "mean_difference": 0.27, "mean_absolute_difference_as_percent_of_the_mean_size": 18.7, "mean_absolute_difference_in_changes_between_members_as_percent_of_their_mean_size": 0.0}, "RPBE against r²SCAN+rVV10": {"on_each_member's_sign": {"agree": 3, "disagree": 0}, "on_each_pair's_order": {"agree": 2, "disagree": 0, "too_close_to_tell": 1}, "mean_difference": -0.0267, "mean_absolute_difference_as_percent_of_the_mean_size": 1.9, "mean_absolute_difference_in_changes_between_members_as_percent_of_their_mean_size": 20.0}}}, {"quantity": "the reaction energy, in eV", "methods_and_checks": ["Plane-wave PAW DFT on slabs in the DFT code, with no zero-point terms. A learned potential proposed the structures, r²SCAN+rVV10 converged them, and any other method is a single point on those. This sort of step missed our check against measurements. Against 6 measured barriers to the desorption of H₂ from Si, Ge and diamond, and of HCl and HBr from Ge, with zero-point terms added and the lowest of our mechanisms for each, r²SCAN+rVV10 was off by 0.33 eV on average (15% of their mean size), and too high in 4. On the same structures the error was 0.34 eV (15%) in HSE06-D3(BJ), 0.43 eV (19%) in rev-vdW-DF2, 0.49 eV (21%) in RPBE. Of 8 differences over 0.3 eV between those cases, r²SCAN+rVV10 had the right sign in 8, and was off by 0.63 eV (39%) on average. Most of the references rest on desorption peaks with an assumed prefactor, and are uncertain by about 15%. The largest misses, on diamond, are each for one mechanism. RPBE has no dispersion term, so can put a state that dispersion binds, as it does a large adsorbed molecule, far too high. The methods' agreement is therefore also counted without it."], "members": [{"member": "(001)-c(4×4)α, at the two atoms of one dimer (Ga–C₂H₅ and As–H)", "note": "Its own record lists a doubt.", "r²SCAN+rVV10": -0.17, "HSE06-D3(BJ)": -0.11, "rev-vdW-DF2": -0.33, "RPBE": -0.76}, {"member": "(110), at two bonded surface atoms (Ga–C₂H₅ and As–H)", "note": "Its own record lists a doubt.", "r²SCAN+rVV10": -0.13, "HSE06-D3(BJ)": -0.06, "rev-vdW-DF2": -0.26, "RPBE": -0.77, "ωB97M-V": -0.07}, {"member": "(111)A-2×2, at two bonded surface atoms (Ga–C₂H₅ and As–H)", "note": "Its own record lists a doubt.", "r²SCAN+rVV10": -0.39, "HSE06-D3(BJ)": -0.36, "rev-vdW-DF2": -0.59, "RPBE": -1.02, "ωB97M-V": -0.38}], "agreement": {"margin": 0.03, "all methods but RPBE": {"on_each_member's_sign": {"agree": 3, "disagree": 0}, "on_each_pair's_order": {"agree": 3, "disagree": 0}}, "all methods": {"on_each_member's_sign": {"agree": 3, "disagree": 0}, "on_each_pair's_order": {"agree": 2, "disagree": 0, "too_close_to_tell": 1}}, "HSE06-D3(BJ) against r²SCAN+rVV10": {"on_each_member's_sign": {"agree": 3, "disagree": 0}, "on_each_pair's_order": {"agree": 3, "disagree": 0}, "mean_difference": 0.0533, "mean_absolute_difference_as_percent_of_the_mean_size": 23.2, "mean_absolute_difference_in_changes_between_members_as_percent_of_their_mean_size": 15.4}, "rev-vdW-DF2 against r²SCAN+rVV10": {"on_each_member's_sign": {"agree": 3, "disagree": 0}, "on_each_pair's_order": {"agree": 3, "disagree": 0}, "mean_difference": -0.163, "mean_absolute_difference_as_percent_of_the_mean_size": 71.0, "mean_absolute_difference_in_changes_between_members_as_percent_of_their_mean_size": 26.9}, "ωB97M-V against r²SCAN+rVV10": {"on_each_member's_sign": {"agree": 2, "disagree": 0}, "on_each_pair's_order": {"agree": 1, "disagree": 0}, "mean_difference": 0.035, "mean_absolute_difference_as_percent_of_the_mean_size": 13.5, "mean_absolute_difference_in_changes_between_members_as_percent_of_their_mean_size": 19.2}, "RPBE against r²SCAN+rVV10": {"on_each_member's_sign": {"agree": 3, "disagree": 0}, "on_each_pair's_order": {"agree": 2, "disagree": 0, "too_close_to_tell": 1}, "mean_difference": -0.62, "mean_absolute_difference_as_percent_of_the_mean_size": 269.6, "mean_absolute_difference_in_changes_between_members_as_percent_of_their_mean_size": 19.2}}}]}